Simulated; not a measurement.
{"formula": "Zn(H2PO2)2", "space_group": "Pmma", "property": "band gap under pressure", "method": {"name": "r²SCAN+rVV10, from cells of slightly less and more volume with the shape and atoms relaxed, at 0 K", "program": "dft", "known_error": "In our tests of r²SCAN on nine mostly stiff crystals without moments, the gap's dE/d ln V was on average 1.0 eV from the measured one and its dE/dP 7 meV per GPa, though a soft crystal's error per GPa can be many times that."}, "notes": ["Its molecules, chains or layers are only weakly bound to one another, so the modulus, and any slope per GPa, is rough.", "The remaining notes are on the crystal's structure and ground state.", "The gap in r²SCAN+rVV10 is typically 20 to 30% too narrow, by our tests."], "values": {"gap_slope_with_pressure_meV_per_GPa": -68.3, "gap_slope_with_log_volume_eV": 2.1, "least_direct_gap_slope_with_log_volume_eV": 1.17, "hydrostatic_bulk_modulus_GPa": 30.7}, "structure": {"cell": {"a": 6.372, "b": 5.358, "c": 7.234}, "sites": [["Zn", "2a", 0, 0, 0], ["H", "4j", 0.0736, 0.5, 0.2624], ["H", "4k", 0.25, 0.2074, 0.5], ["P", "2e", 0.25, 0, 0.6196], ["P", "2f", 0.25, 0.5, 0.1456], ["O", "4i", 0.0461, 0, 0.7271], ["O", "4k", 0.25, 0.2612, 0.0318]], "relaxed_in": "r²SCAN+rVV10", "starting_structure": "a calculated one from the Materials Project"}, "ground_state": {"method": "r²SCAN+rVV10", "program": "dft", "energy_above_hull_meV_per_atom": 47, "band_gap_eV": 4.64, "magnetic_order": "none"}, "notes_on_the_results": {"notes": ["With 2% less and more volume (steps of 0.02 in ln V), and the shape and atoms relaxed, the pressure changes by +0.67 and −0.55 GPa, which is a bulk modulus of 30.7 GPa. Each 1% of volume changes a by 0.19%, b by 0.16% and c by 0.65%.", "The r²SCAN+rVV10 gap changes by −45 meV when squeezed and by +39 meV when stretched, so dE/d ln V is 2.10 eV and dE/dP is −68.3 meV per GPa.", "The least direct gap changes by −23 meV when squeezed and by +24 meV when stretched, so its dE/d ln V is 1.17 eV and its dE/dP is −38.1 meV per GPa."]}, "run_times": {"this_property": ["r²SCAN+rVV10 relaxation in a fixed cell, 8 runs (22 atoms, 160 k-points): from 7 s (1 step) to 16 s (5 steps) on 16 vCPUs, summing to 92 s.", "r²SCAN+rVV10 single point with band energies, 3 runs (22 atoms, 48 k-points, bands at 48 k-points): 4 to 7 s each on 16 vCPUs (AMD EPYC), summing to 17 s.", "Together these used 29 vCPU-minutes."]}}